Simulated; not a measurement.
{"formula": "Cs2NaPCl6", "space_group": "Fm-3m", "property": "Bader charges", "method": {"name": "r²SCAN+rVV10, with Bader's analysis of the density", "program": "our DFT code", "known_error": "In our tests on over 100 crystals, our DFT code's and VASP's mean charges of an element differed by 0.01 e in the median, and by about 0.3 e at most, in perchlorates, where our DFT code's match a calculation with all the electrons."}, "notes": ["A Bader charge is not an oxidation state: in a salt it's usually smaller, and in an alloy it also counts how the atoms share the space.", "Our own script averages the atoms' charges, and gives any maximum of the density on a bond between two like atoms of a non-metal or metalloid to those atoms.", "The remaining notes are on the crystal's structure and ground state.", "The gap of a halide in r²SCAN+rVV10 is typically 25 to 35% too narrow, by our tests."], "structure": {"cell": {"a": 10.309}, "sites": [["Cs", "8c", 0.25, 0.25, 0.25], ["Na", "4a", 0, 0, 0], ["P", "4b", 0.5, 0.5, 0.5], ["Cl", "24e", 0.2651, 0, 0]], "relaxed_in": "r²SCAN+rVV10", "starting_structure": "a calculated one from the Alexandria database"}, "values": {"mean_charges_e": {"Cs": 0.87, "Na": 0.88, "P": 1.23, "Cl": -0.64}, "mean_basin_volumes_Å3": {"Cs": 35.9, "Na": 8.8, "P": 12.2, "Cl": 30.2}}, "ground_state": {"method": "r²SCAN+rVV10", "program": "our DFT code", "energy_above_hull_meV_per_atom": 33, "magnetic_order": "none"}, "run_times": {"this_property": ["Our DFT code, r²SCAN+rVV10 single point with Bader charges (10 atoms, 5×5×5 k-mesh): 16 s on 4 vCPUs (Intel Xeon)."]}}